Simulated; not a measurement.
{"formula": "Bi2AmO4Br", "space_group": "P4/mmm", "property": "Bader charges", "method": {"name": "r²SCAN, with Bader's analysis of the density", "program": "our DFT code", "known_error": "In our tests on over 100 crystals, our DFT code's and VASP's mean charges of an element differed by 0.01 e in the median, and by about 0.3 e at most, in perchlorates, where our DFT code's match a calculation with all the electrons."}, "notes": ["A Bader charge is not an oxidation state: in a salt it's usually smaller, and in an alloy it also counts how the atoms share the space.", "Our own script averages the atoms' charges, and gives any maximum of the density on a bond between two like atoms of a non-metal or metalloid to those atoms.", "Electrons between the atoms, as in an electride, count as an atom's unless the density has a maximum there.", "The values leave out spin–orbit coupling.", "The remaining notes are on the crystal's structure and ground state.", "Nearly all the compounds of Am from which the hull is built are copies of like elements' compounds, so a missing competing phase is likelier than usual.", "A partly filled 5f shell has several states in r²SCAN, and a calculation can end in one that is up to 0.1 eV per atom above the lowest, with another gap and another ranking of the magnetic orders. In our tests against measurement, r²SCAN bound trivalent americium too weakly, by about 0.8 eV for each Am atom, and tetravalent by 0.4. So it can make americium divalent where it really isn't.", "The ground state's moments on americium are the spins alone, without the orbital moments that spin–orbit coupling brings. In trivalent americium, the usual kind, the orbital moment cancels the spin, so americium may really have no moment.", "r²SCAN can give a metal moments that are too large, or that the real one lacks, and can choose the wrong order."], "caution": "The crystal's structure or ground state is in some doubt; see the notes after the results.", "structure": {"cell": {"a": 3.93, "c": 9.323}, "sites": [["Bi", "2g", 0, 0, 0.272], ["Am", "1c", 0.5, 0.5, 0], ["O", "4i", 0, 0.5, 0.1561], ["Br", "1d", 0.5, 0.5, 0.5]], "relaxed_in": "r²SCAN", "starting_structure": "a calculated one, made by putting other elements into a structure from the Materials Project or the Crystallography Open Database, with its cell estimated from like compounds, by learned potentials and a fit to DFT's volumes"}, "values": {"mean_charges_e": {"Bi": 1.86, "Am": 2.13, "O": -1.28, "Br": -0.72}, "mean_basin_volumes_Å3": {"Bi": 20.4, "Am": 16.9, "O": 13.2, "Br": 33.3}}, "ground_state": {"method": "r²SCAN", "program": "our DFT code", "energy_above_hull_meV_per_atom": 0, "magnetic_order": "antiferromagnetic"}, "notes_on_the_results": {"notes": ["The remaining notes are on the crystal's structure and ground state.", "r²SCAN puts the filled 5f levels of americium too high and the empty ones too low, which can close a gap. Such salts are usually insulators, so the real crystal may well have a gap.", "Spin–orbit coupling takes the ground state's density of states at the Fermi level from 0.09 to 0.00 per eV per atom."]}, "run_times": {"this_property": ["Our DFT code, r²SCAN single point with Bader charges (16 atoms, 400 k-points, spin-polarised): 24 s on 16 vCPUs (AMD EPYC)."]}}